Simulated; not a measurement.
{"material": "amorphous As₆Se₉₄", "family": "selector and phase-change alloys", "design": {"base": "Se", "second": "As", "second_percent": 6, "third": null, "third_percent": 0, "fourth": null, "fourth_percent": 0}, "nominal_atomic_percent": {"As": 6.0, "Se": 94.0}, "method": "One cell of this glass, which learned potentials quenched from the melt and DFT then relaxed. One cell's values scatter about the glass's. The melts were cooled under a load, which was chosen to bring six trial glasses near their measured densities. So fast a quench leaves more disorder than a real glass has, and the composition may really crystallise or unmix. VASP then calculated the cells in r²SCAN+rVV10 at one k-point, without spin. A learned potential proposes how the ions follow a strain or a field, and directions in which it slides are pinned. That can leave one cell's modulus a fifth too high. The moduli are Voigt's averages, an upper bound. Neighbours are counted within 0.4 Å of the sum of their covalent radii but not across four-membered rings, and their means are over the atoms. The mean bond length averages each kind of bond's median. The formation energy is from the elements' crystals and molecules, with no correction. The electrons' responses are plain r²SCAN's. The spectrum is of independent electrons on a finer mesh, with the empty bands raised by HSE06's shift. Tauc's line is fitted where α is 100,000 to 400,000 per cm. The index is at 1550 nm, from that spectrum alone. The index leaves out the defects' absorption, below the Tauc gap or under 0.25 eV in r²SCAN. A nearly gapless cell's index can be a fifth from the others'.", "check_against_measurements": {"summary": "Against measurements on chalcogenide films and glasses, this method's mean error, and its root-mean-square error in a change, were: density 3% low and 4% (32 cases, and 1 with no value); Young's modulus 14% low and 20% (32 cases); index 7% high and 11% (18 cases); dielectric constant κ 4% high and 24% (8 cases, and 2 with no value); Tauc gap 22% low and 29% (27 cases). Over amorphous materials of all sorts, they were 1% high and 2% for 50 bond lengths, and 1% high and 13% for 53 coordination numbers. Between like materials the Tauc gap did no better than predicting no change. There were too few cases to judge dielectric constant κ. No formation energy or thermal conductivity was compared.", "properties": {"density": {"bar": "met", "least_change_taken_as_resolved": "10%"}, "Young's modulus": {"bar": "missed, with an error in a change of 20%, against a bar of 13% and 44% for predicting no change", "least_change_taken_as_resolved": "22%"}, "refractive index": {"bar": "missed, with an error in a change of 11%, against a bar of 3.5% and 22% for predicting no change", "least_change_taken_as_resolved": "13%"}, "mean bond length": {"bar": "missed, with an error in a change of 2.7% among films, against a bar of 2% and 22% for predicting no change", "least_change_taken_as_resolved": "4%"}, "mean coordination number": {"bar": "missed, with an error in a change of 13% (15% among films), against a bar of 10% and 69% for predicting no change", "least_change_taken_as_resolved": "17%"}}, "failed": {"Tauc gap, between like materials": "an error in a change of 29%, against a bar of 9% and 24% for predicting no change"}}, "atoms_in_the_cell": {"As": 6, "Se": 94}, "density_g_per_cm3": 4.141, "youngs_modulus_gpa": 10.97, "mean_coordination": 2.06, "mean_bond_length_angstrom": 2.365, "formation_energy_ev_per_atom": 0.073, "bulk_modulus_gpa": 9.982, "shear_modulus_gpa": 4.165, "failures": [], "structure_from_the_learned_potential": {"cubic_cell_side_angstrom": 14.503, "positions_angstrom": {"As": [[9.975, 1.883, 2.631], [4.101, 6.517, 12.555], [2.127, 5.739, 5.329], [9.815, 6.967, 9.543], [11.028, 3.844, 12.561], [10.93, 10.437, 10.367]], "Se": [[7.406, 6.541, 1.957], [4.024, 13.576, 7.075], [8.052, 11.819, 0.497], [14.438, 1.2, 5.706], [10.866, 13.721, 8.835], [13.642, 14.429, 14.153], [9.168, 8.875, 10.884], [0.236, 6.837, 6.465], [14.235, 14.082, 3.085], [12.002, 0.187, 10.602], [5.961, 3.221, 5.954], [3.373, 6.733, 1.45], [13.836, 10.22, 3.483], [8.979, 10.368, 5.271], [13.937, 5.073, 13.57], [12.053, 13.558, 3.882], [7.932, 1.267, 3.794], [6.345, 2.368, 2.439], [1.328, 11.173, 7.671], [2.751, 9.85, 11.207], [4.885, 14.123, 11.086], [5.867, 9.833, 7.445], [2.713, 11.043, 5.758], [3.614, 7.429, 6.167], [7.988, 13.02, 13.037], [4.833, 4.477, 7.628], [12.696, 1.672, 7.134], [14.023, 2.893, 11.009], [10.726, 14.147, 2.07], [14.139, 12.67, 7.106], [8.97, 12.716, 5.06], [14.268, 12.739, 1.192], [5.776, 0.843, 0.761], [7.29, 4.81, 4.945], [10.672, 8.182, 7.669], [5.669, 14.185, 5.611], [11.954, 9.796, 2.047], [5.544, 3.195, 11.718], [8.762, 4.047, 11.734], [7.116, 5.168, 0.064], [6.489, 6.735, 12.953], [13.94, 13.218, 10.676], [13.29, 10.755, 13.162], [2.586, 2.726, 3.741], [2.64, 4.064, 6.993], [3.915, 1.515, 12.106], [13.037, 8.944, 0.202], [2.479, 8.958, 4.726], [8.006, 2.529, 8.491], [9.023, 2.012, 10.534], [9.649, 3.374, 7.021], [6.913, 7.709, 7.672], [11.965, 4.696, 4.991], [7.668, 13.566, 6.777], [12.957, 8.132, 11.383], [14.087, 4.101, 1.237], [5.585, 12.818, 12.906], [1.166, 4.16, 12.313], [4.209, 4.875, 10.782], [3.429, 5.044, 14.304], [14.352, 6.032, 2.534], [0.396, 3.19, 4.366], [6.098, 10.838, 9.535], [4.918, 11.583, 3.011], [13.259, 5.213, 7.049], [10.861, 5.301, 14.452], [2.331, 1.939, 1.488], [11.898, 6.193, 10.487], [5.777, 6.051, 3.577], [2.923, 10.186, 0.025], [9.391, 8.439, 0.408], [1.752, 8.264, 0.674], [12.209, 11.327, 6.742], [12.237, 6.465, 3.563], [10.205, 7.164, 13.047], [14.179, 9.047, 9.584], [1.833, 8.204, 9.692], [9.33, 12.107, 9.618], [3.667, 0.045, 1.493], [3.822, 0.991, 8.524], [4.995, 9.336, 11.004], [7.875, 9.666, 3.318], [10.6, 1.526, 5.908], [0.56, 2.282, 9.065], [13.081, 9.512, 5.544], [8.85, 7.394, 6.385], [7.448, 9.628, 14.306], [1.713, 0.194, 9.326], [8.859, 2.111, 0.506], [5.596, 9.41, 3.799], [2.808, 11.311, 2.12], [10.782, 1.728, 13.72], [11.114, 11.395, 12.59], [0.657, 14.252, 12.414]]}}, "structure_relaxed_by_dft": {"cubic_cell_side_angstrom": 14.67, "positions_angstrom": {"As": [[10.248, 1.569, 2.256], [3.732, 6.404, 12.463], [1.954, 6.065, 5.591], [10.372, 7.097, 9.698], [10.48, 3.883, 12.559], [11.341, 10.615, 10.492]], "Se": [[7.428, 6.313, 1.484], [3.762, 14.355, 6.35], [7.782, 11.816, 14.646], [0.128, 1.235, 5.91], [11.234, 13.747, 8.838], [13.28, 14.512, 0.029], [9.669, 8.95, 11.049], [0.341, 6.864, 7.296], [14.599, 14.335, 3.268], [12.148, 0.331, 10.551], [6.128, 3.511, 5.807], [3.544, 6.844, 1.276], [14.128, 10.572, 3.548], [9.104, 10.584, 5.404], [13.381, 4.972, 13.689], [12.461, 13.739, 4.231], [8.23, 1.034, 3.488], [6.691, 2.53, 2.53], [1.761, 11.426, 8.043], [3.135, 10.063, 11.431], [3.662, 14.068, 11.755], [6.11, 9.49, 7.623], [3.228, 11.169, 6.199], [3.831, 7.407, 6.201], [7.182, 12.655, 12.559], [4.904, 4.619, 7.528], [12.921, 1.686, 7.181], [13.989, 3.206, 10.8], [11.028, 13.916, 2.425], [14.65, 12.759, 7.354], [9.103, 12.904, 5.741], [14.561, 13.023, 1.353], [5.783, 1.347, 0.718], [7.504, 5.096, 4.826], [10.97, 8.338, 7.739], [5.926, 0.08, 5.71], [12.152, 10.217, 2.28], [4.894, 2.967, 11.331], [8.212, 3.283, 11.942], [6.52, 4.813, 14.547], [6.149, 6.28, 12.78], [14.233, 13.88, 11.116], [13.535, 10.981, 13.542], [2.546, 2.831, 3.682], [2.779, 4.072, 6.721], [3.646, 1.566, 12.756], [13.02, 9.207, 0.367], [2.809, 9.213, 4.979], [8.229, 2.535, 8.25], [8.958, 1.716, 10.341], [9.967, 3.413, 6.933], [7.303, 7.479, 7.949], [12.134, 5.461, 5.13], [7.347, 13.446, 7.172], [13.382, 8.349, 11.653], [13.834, 3.842, 1.051], [4.861, 12.783, 13.245], [0.616, 4.604, 12.34], [3.426, 4.69, 10.73], [2.939, 5.201, 14.375], [0.185, 5.514, 2.329], [0.394, 3.184, 4.445], [6.407, 10.681, 9.611], [5.107, 11.897, 3.164], [13.546, 5.097, 7.101], [10.254, 5.06, 14.637], [2.208, 1.783, 1.539], [12.557, 6.446, 10.576], [6.097, 6.383, 3.403], [2.875, 10.403, 0.366], [9.619, 8.795, 0.2], [1.801, 8.431, 1.016], [12.853, 11.23, 7.027], [13.208, 6.738, 3.552], [10.106, 7.143, 13.328], [14.653, 9.392, 9.937], [2.075, 8.4, 10.012], [9.682, 12.275, 9.862], [3.908, 0.201, 1.593], [3.909, 1.075, 8.33], [5.343, 9.394, 11.285], [8.139, 10.11, 3.305], [10.933, 1.585, 5.768], [0.643, 2.662, 9.046], [13.759, 9.582, 5.613], [9.197, 7.262, 6.575], [7.331, 9.504, 0.081], [1.908, 0.551, 9.407], [9.267, 1.049, 0.117], [5.877, 9.692, 3.78], [2.933, 11.581, 2.445], [11.109, 1.764, 13.548], [11.507, 11.725, 12.637], [0.047, 0.53, 12.984]]}}, "run_times": ["melt and quench on a learned NEP in LAMMPS, and an anneal on PET-MAD-S 1.6, 6 runs (100 atoms): 1,048 to 1,594 s each on 4 vCPUs (AMD EPYC).", "r²SCAN+rVV10 relaxation in VASP, 6 runs (100 atoms): 586 to 2,111 s each on 16 vCPUs (AMD EPYC, Intel Xeon).", "r²SCAN response to a field in VASP, 4 runs (100 atoms): 2,051 to 4,631 s each on 16 vCPUs (AMD EPYC).", "r²SCAN+rVV10 force constants in VASP, 4 runs (100 atoms): 501 to 1,090 s each on 16 vCPUs (AMD EPYC, Intel Xeon).", "r²SCAN+rVV10 elastic constants in VASP, 6 runs (100 atoms): 676 to 1,736 s each on 16 vCPUs (AMD EPYC, Intel Xeon).", "HSE06 levels in VASP, 4 runs (100 atoms): 223 to 815 s each on 16 vCPUs (AMD EPYC).", "r²SCAN optical spectrum in VASP, 4 runs (100 atoms): 659 to 745 s each on 16 vCPUs (AMD EPYC)."]}